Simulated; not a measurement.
{"formula": "Mn3O4", "space_group": "I4_1/amd", "property": "the optical frequencies, with the atoms that move in each", "method": {"name": "lattice dynamics at Γ, starting from the crystal as relaxed in HSE06+D3", "program": "our DFT code", "run_in": "HSE06+D3", "as_run": ["Our DFT code calculated the vibrations at Γ by perturbation theory in HSE06+D3, for the relaxed crystal, in its magnetic order and averaged over that order's domains. The force constants come from a coarser k-mesh than usual, on which soft polar vibrations come out too soft."], "in_general": "The harmonic frequencies at the zone centre of the primitive cell are calculated in the ground state's own method and magnetic order, for a metal or an insulator. They leave out the longitudinal shift, anharmonicity and the rest of the zone, so they can't show that a crystal is stable. Against 15 or more crystals' measurements, r²SCAN's and HSE06's highest frequency was typically 2 or 3% off, more if soft. Our DFT code gives the force constants, or VASP the forces on displaced atoms, from which our own scripts take them. The scripts impose the crystal's symmetry and the acoustic sum rule, and find the modes."}, "caution": "Some of these results are doubtful; see the notes after them.", "structure": {"origin_choice": 2, "cell": {"a": 5.718, "c": 9.407}, "sites": [["Mn", "4a", 0, 0.75, 0.125], ["Mn", "8d", 0, 0, 0.5], ["O", "16h", 0, 0.028, 0.2582]], "relaxed_in": "HSE06+D3", "starting_structure": "a measured one from the Crystallography Open Database"}, "values": {"lowest_optical_vibration_at_Γ_in_cm⁻¹": 126, "highest_vibration_at_Γ_without_the_longitudinal_shift_in_cm⁻¹": 687}, "notes_on_the_results": {"notes": ["Our DFT code calculated the vibrations at Γ by perturbation theory in HSE06+D3, for the relaxed crystal, in its magnetic order and averaged over that order's domains. The force constants come from a coarser k-mesh than usual, on which soft polar vibrations come out too soft.", "Optical vibrations at Γ in cm⁻¹, each with the element that has the largest share of its kinetic energy: 126 (×2, 81% Mn), 168 (×2, 93% Mn), 174 (×2, 86% Mn), 186 (80% Mn), 192 (96% Mn), 203 (96% Mn), 227 (80% Mn), 246 (×2, 52% Mn), 283 (90% Mn), 294 (72% O), 304 (×2, 92% O), 332 (100% O), 381 (100% O), 382 (82% O), 386 (×2, 60% O), 395 (50% O), 398 (100% O), 406 (85% Mn), 480 (80% O), 481 (56% O), 498 (×2, 94% O), 499 (×2, 67% O), 532 (90% O), 599 (×2, 100% O), 609 (81% O), 622 (×2, 71% O), 648 (98% O), 658 (89% O), 687 (100% O). In a polar crystal these are the transverse frequencies.", "Each element's frequency in cm⁻¹, if one of its atoms moved in every primitive cell, all in step, with the other atoms held, as a root mean square over sites and directions: Mn 292 and O 473. The root mean square of all the frequencies at Γ, with the three acoustic ones as zero, is 405 cm⁻¹."], "on_the_method": {"caveats": ["D3's coefficients change steeply with this crystal's size, which may have given it a false cell, energy, modulus or magnetic order."]}}, "run_times": {"this_calculation": ["Our DFT code, HSE06+D3 DFPT Γ-point phonons with their ground state (14 atoms, 3×3×3 k-mesh, spin-polarised): 71 min on 16 vCPUs (AMD EPYC)."]}}